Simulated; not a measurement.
{"formula": "NiSnF6", "space_group": "R-3", "property": "magnetic ground state among collinear orders", "method": {"name": "r²SCAN+U (U = 2.4 eV on Ni)", "program": "dft", "known_error": "On oxides and halides with a U in our tests, it told rightly whether a magnet has a net moment or is an antiferromagnet in 158 of 184, missed measured ordered moments by 0.3 μB on average, and gave an order to 10 of 11 that really have none."}, "notes": ["The moments are spins alone, and a site's is that within a sphere whose radius is about 0.4 of its atom's shortest bond.", "The values with spin–orbit coupling rest on a further run, with no atom moved and the spins started along c. All the others leave it out.", "In our tests on five chlorides and bromides, the gap in r²SCAN with a U was up to 1.5 eV too narrow. We have tested no fluoride, whose gap may be several eV too narrow."], "caution": "Some of these results are doubtful; see the notes after them.", "values": {"magnetic_order": "antiferromagnetic", "kind_of_order_is_decided_in_this_method": true, "net_moment_μB_per_formula_unit": 0.0, "site_moments_μB": {"Ni": [1.76, -1.76]}, "with_spin_orbit": {"sizes_of_spin_moments_μB": {"Ni": 1.76}}, "without_it_on_the_same_k_points": {"sizes_of_spin_moments_μB": {"Ni": 1.76}}, "list_of_orders": [{"order": "the ground state's order (spins opposed in none of the Ni–Ni pairs at 5.08 Å and all at 5.47 Å)", "energy_meV_per_magnetic_atom": -1.4}, {"order": "spins opposed in 2/3 of the Ni–Ni pairs at 5.08 Å and 2/3 at 5.47 Å", "energy_meV_per_magnetic_atom": -1.3}, {"order": "spins opposed in 2/3 of the Ni–Ni pairs at 5.08 Å and 1/3 at 5.47 Å", "energy_meV_per_magnetic_atom": -0.8}, {"order": "parallel spins", "energy_meV_per_magnetic_atom": 0}]}, "structure": {"cell": {"a": 5.085, "c": 13.86}, "sites": [["Ni", "3a", 0, 0, 0], ["Sn", "3b", 0, 0, 0.5], ["F", "18f", 0.002, 0.3673, 0.2492]], "relaxed_in": "r²SCAN+U (U = 2.4 eV on Ni)", "starting_structure": "a calculated one from the Materials Project"}, "ground_state": {"method": "r²SCAN+U", "program": "dft", "energy_above_hull_meV_per_atom": 0}, "notes_on_the_results": {"notes": ["By their coarse meshes of k-points, the list's energies can be several meV off.", "Spins are parallel out to 5.08 Å, and opposed in all of the Ni–Ni pairs at 5.47 Å and in all at 7.47 Å. The spins form alternating (001) layers, 4.6 Å apart.", "This is the lowest state found from five collinear starts. The list's distances and energies, per Ni, are from rougher runs with fewer k-points, on the structure relaxed from parallel spins. With the full k-points, and relaxed only where that promised a gain, this state lies 1.2 meV per Ni below parallel spins. The list leaves out the state without moments, which lies at +3079."]}}